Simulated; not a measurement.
{"formula": "CaZrMn4Si4", "space_group": "P4/mmm", "property": "magnetic ground state among collinear orders", "method": {"name": "r²SCAN", "program": "dft", "known_error": "On metals of V to Ni other than oxides and halides in our tests, it told rightly whether a magnet has a net moment or is an antiferromagnet in 82 of 96, made strong magnets' net moments 14% too large on average, and gave moments to 13 of 22 that have no magnetic order. Its competing phases and elements may have used any of our builds. Put on one zero, their energies agreed within 0.13 meV per atom in nine of ten, but about one magnetic run in fifty ended in another state."}, "notes": ["The moments are spins alone, and a site's is that within a sphere whose radius is about 0.4 of its atom's shortest bond.", "A label such as Si1 counts that element's sites, in the structure's order.", "Plain r²SCAN's moments in the antiferromagnetic metals that we tested were about right where the measured ones are large, but 1 to 2 μB too high where those are about 2 μB or less. Plain r²SCAN also gives moments, small or large, to many metals that have no magnetic order."], "caution": "Some of these results are doubtful; see the notes after them.", "values": {"magnetic_order": "antiferromagnetic", "kind_of_order_is_decided_in_this_method": true, "net_moment_μB_per_formula_unit": 0.0, "site_moments_μB": {"Mn": [2.38, -2.38], "Si1": [0.07, -0.07], "Si2": [0.12, -0.12]}, "list_of_orders": [{"order": "the ground state's order (spins opposed in none of the Mn–Mn pairs at 2.70 Å, all at 5.12 Å and 1/5 at 5.40 Å)", "energy_meV_per_magnetic_atom": -18.7}, {"order": "spins opposed in none of the Mn–Mn pairs at 2.70 Å, all at 5.12 Å and none at 5.40 Å", "energy_meV_per_magnetic_atom": -12.7}, {"order": "spins opposed in none of the Mn–Mn pairs at 2.70 Å, none at 5.12 Å and 1/5 at 5.40 Å", "energy_meV_per_magnetic_atom": -2.6}, {"order": "parallel spins", "energy_meV_per_magnetic_atom": 0}, {"order": "spins opposed in all of the Mn–Mn pairs at 2.70 Å, none at 5.12 Å and 1/5 at 5.40 Å", "energy_meV_per_magnetic_atom": 100}]}, "structure": {"cell": {"a": 3.817, "c": 10.493}, "sites": [["Ca", "1a", 0, 0, 0], ["Zr", "1d", 0.5, 0.5, 0.5], ["Mn", "4i", 0, 0.5, 0.2565], ["Si", "2g", 0, 0, 0.3884], ["Si", "2h", 0.5, 0.5, 0.1212]], "relaxed_in": "r²SCAN", "starting_structure": "a calculated one, made by putting other elements into a structure from the Materials Project or the Crystallography Open Database and relaxing it with the learned potential PET-OMat"}, "ground_state": {"method": "r²SCAN", "program": "dft", "energy_above_hull_meV_per_atom": 44}, "notes_on_the_results": {"notes": ["By their coarse meshes of k-points, the list's energies can be several meV off.", "Spins are parallel out to 3.82 Å, and opposed in all of the Mn–Mn pairs at 5.11 Å and in all at 5.38 Å. The spins form alternating (001) layers, 5.1 to 5.4 Å apart.", "This is the lowest state found from 19 collinear starts. The list's distances and energies, per Mn, are from rougher runs with fewer k-points, on the structure relaxed from parallel spins. With the two compared states relaxed and with the full k-points, this state lies 19.6 meV per Mn below parallel spins. The list leaves out further states, from +50 up."]}}